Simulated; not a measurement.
{"formula": "Mg2Cu2Si", "space_group": "C2/c", "property": "relaxed structure and formation energy", "method": {"name": "r²SCAN", "program": "dft", "known_error": "On alloys and other crystals with few anions or none in our tests, it missed measured formation enthalpies by 0.05 eV per atom and volumes by 1.5% on average. Its competing phases and elements may have used any of our builds. Put on one zero, their energies agreed within 0.13 meV per atom in nine of ten, but about one magnetic run in fifty ended in another state."}, "notes": ["A learned potential took the relaxation's first steps, and DFT finished it. No distortion of lower symmetry was looked for, except any that an order of spins or orbitals brings, so the crystal may be unstable against one.", "The hull is built from a list of measured and predicted phases of these elements, in the same method. Most of those were relaxed by a learned potential and then loosely by DFT, which in a few left the potential's cell as it was.", "In our tests the cohesive energies of 22 transition metals missed by 0.4 eV per atom on average, and a compound carries its elements' errors in proportion.", "The states at the Fermi level are averaged over about 0.1 eV.", "The formation energy is relative to hcp Mg, fcc Cu and diamond Si.", "Our list of phases has no other structure of this formula, so none was compared."], "structure": {"cell": {"a": 8.83, "b": 5.265, "c": 6.855, "beta": 105.95}, "sites": [["Mg", "8f", 0.1568, 0.1164, 0.1483], ["Cu", "8f", 0.1224, 0.3676, 0.486], ["Si", "4e", 0, 0.6869, 0.25]], "relaxed_in": "r²SCAN", "before_relaxation": {"source": "a calculated one from the Alexandria database", "space_group": "C2/c", "cell": {"a": 8.958, "b": 5.361, "c": 6.819, "beta": 106.61}, "sites": [["Mg", "8f", 0.1577, 0.1133, 0.1475], ["Cu", "8f", 0.1209, 0.3679, 0.4814], ["Si", "4e", 0, 0.696, 0.25]]}}, "values": {"formation_energy_eV_per_atom": -0.144, "energy_above_hull_meV_per_atom": 90, "cohesive_energy_eV_per_atom": 3.32, "band_gap_eV": 0.0, "states_at_fermi_level_per_eV_per_atom": 0.26, "unenhanced_sommerfeld_coefficient_mJ_per_K2_per_mol_of_atoms": 0.61, "density_g_per_cm3": 4.42, "volume_Å3_per_atom": 15.32, "magnetic_order": "none", "dimensions_of_bonding": 3, "is_polar": false, "nearest_neighbours_Å": {"Cu–Si": 2.37, "Mg–Cu": 2.71}, "neighbours": {"Mg": "6 Cu at 2.71 to 2.92 Å, 3 Si (1 at 2.84, 1 at 2.89 and 1 at 2.94 Å) and 4 Mg (1 at 3.19, 2 at 3.21 and 1 at 3.27 Å) [1 more Si at 3.46 Å]", "Cu": "2 Si at 2.37 and 2.38 Å, 2 Cu at 2.53 and 2.62 Å and 6 Mg at 2.71 to 2.92 Å", "Si": "4 Cu (2 at 2.37 and 2 at 2.38 Å) and 6 Mg (2 at 2.84, 2 at 2.89 and 2 at 2.94 Å) [2 more Mg at 3.46 Å]"}, "shortest_distances_of_other_pairs_Å": {"Si–Si": 3.95}, "lowest_mixture_of_other_formulas": [{"formula": "Mg2Cu3Si", "space_group": "P6_3/mmc", "share_of_atoms": 0.8, "formation_energy_eV_per_atom": -0.241, "structure_is_from": "the Materials Project"}, {"formula": "Mg2Si", "space_group": "Fm-3m", "share_of_atoms": 0.2, "formation_energy_eV_per_atom": -0.204, "structure_is_from": "the Materials Project"}], "energy_above_that_mixture_meV_per_atom": 90}, "notes_on_the_results": {"notes": ["No lower state came from starting with parallel spins.", "Its electrons could fill whole bands, but these overlap the next by at least 1.56 eV."]}, "run_times": {"relaxation_and_ground_state": ["The learned potential PET-MAD, first guess at the structure, which DFT may not use (10 atoms): 17 s on 4 vCPUs (AMD EPYC).", "r²SCAN single point, 2 runs (10 atoms): 10 s (200 k-points, light settings) and 13 s (75 k-points, spin-polarised) on 4 vCPUs (AMD EPYC).", "r²SCAN single point, 3 runs (10 atoms): from 8 s (200 k-points, spin-polarised, light settings) to 10 s (576 k-points) on 16 vCPUs (AMD EPYC), summing to 26 s.", "r²SCAN relaxation, 2 runs (10 atoms): 14 s (240 k-points, 7 steps) and 18 s (576 k-points, 5 steps) on 16 vCPUs (AMD EPYC).", "r²SCAN single point with band energies (10 atoms, 300 k-points, bands at 447 k-points): 14 s on 16 vCPUs (AMD EPYC).", "Together these used 22 vCPU-minutes."]}}